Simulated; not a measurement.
{"material": "ZrO2 with Gd on 12.5% of the cation sites and compensating vacancies on 3.12% of the O sites, as a (001) film at 0% biaxial strain", "series": ["ZrO2 with 2n Gd on cation sites and n anion vacancies, in a cell of 32 formula units, as a (001) film at 0% strain: the number n changes", "Fluorite oxides with 4 Gd on cation sites and 2 anion vacancies, in a cell of 32 formula units, as a (001) film at 0% strain: the host changes", "ZrO2 with 4 X on cation sites and 2 anion vacancies, in a cell of 32 formula units, as a (001) film at 0% strain: the element X changes", "ZrO2 with 4 Gd on cation sites and 2 anion vacancies, in a cell of 32 formula units, as a (001) film: the strain changes"], "method": "Plane-wave PAW DFT in our DFT code, with static nuclei, in a neutral periodic cell of 32 formula units, Zr28Gd4O62. Structures were searched with the learned potential PET-MAD, which also proposed the steps, and relaxed on r²SCAN+rVV10's forces at the k-point (¼, ¼, ¼). Values in r²SCAN, PBEsol and LDA are each relaxed again in that functional, on its own lattice, and HSE06's are single points on the r²SCAN+rVV10 structures. Energies, gaps and charges are taken on four k-points that include Γ, after a search for lower electronic states, which also tries spin in the main method, and in the others if the gap is narrow. A gap is between the last filled and the first empty level there, a defect's included. The smooth cutoff is centred at 570 eV, or 510 eV in HSE06. The film is a bulk cell with no surfaces, whose plane is held at this strain from the same composition's stress-free polar phase (positive is tensile). It can stretch and shear out of that plane. The polar phase's long axis is a, its polar and spacer layers alternate along b, and its polar axis is c. Space groups are those of the pure oxides. Each phase was tested for a plateau by relaxing its atoms further, towards 0.001 eV/Å, and then its cell if they moved, and any fall of over 0.5 meV per formula unit was kept. The cations are in one fixed quasi-random arrangement. The 4f shell of Gd is held in the core. Coordinations are Hoppe's effective ones, with their weighted bond lengths. PET-MAD tried each compensating vacancy or guest anion on each site in turn, separately in each stress-free phase. With several such vacancies that reaches only a few of their arrangements, so a phase's lowest one may lie several to tens of meV per formula unit under the one that is given. The search for the tetragonal phase leans against forms in which Hf and Zr lose their eighth bond, and of two searches for a sevenfold phase, one that keeps it whole is preferred to one that half collapses. Each rival phase is clamped to the same plane, in the lowest of the orientations that fit it best. The polar phase has the film's named orientation, and is listed again in its own lowest one, which is the fair match for its rivals. Lattices are in the first one's axes. The orientations that are tried follow the pure phase's shape and symmetry, so with dopants or vacancies an untried one can lie lower. The other methods keep the main one's orientations, which needn't be their lowest, as the functionals differ in how far they favour a denser one. A phase that wasn't found may last in an orientation that fits less well. Two cells' levels are lined up by the mean electrostatic potential at their O atoms. There is no vibrational, surface or interface energy.", "known_errors": ["The checks against measurements give mean differences, for r²SCAN+rVV10 unless another method is named. Our marks were set beforehand. A value's is in brackets, and changes between compositions or stresses have to be within 50% of their size, with 80% going the right way.", "The polar phase's lattice constants, against measured ones of HfO2 with Ce, Y or Zr and of ZrO2: 0.6% off on 16 values (mark 1%). This met our marks.", "The HSE06 gap, against a film of Hf0.5Zr0.5O2: 6% too high on 1 value (mark 10%). This met our marks.", "The tetragonal phase's energy over the monoclinic's at 0 K, against the heats of that change in hot HfO2 and ZrO2: 28% too high on 2 values (mark 30%); the change is 98% off. This missed our marks.", "Whether the dopants with which one lab found a high remanent polarisation (Y, La, Sr, Ba, Nd, Sm and Er) favour polar over monoclinic HfO2, at 6.25%, more than those with a low one (Al, Ga, In, Mg, Co and Ni): 42 of 42 pairs go the right way. This met our marks. The order within either group wasn't tested.", "Which way HfO2's phases move with more Y, Sr, Ba, Mg or Ce, against experiment: 5 of 6 go the right way. This met our marks. The wrong one is Mg's.", "Other dopants weren't checked, nor the effects of vacancies or strain.", "VASP's r²SCAN+rVV10 differs by 6% on 23 energies (of 36 meV per formula unit on average).", "In undoped crystals, on 33 energies (of 47 meV per formula unit on average), the differences from the RPA are 6% for r²SCAN+rVV10, 33% for r²SCAN, 13% for PBEsol, 35% for LDA and 50% for HSE06.", "A doped cell's stress-free phases are searched twice, the second time harder. So a lower form may remain.", "Another quasi-random arrangement of the dopants changed 84 energies between phases by 24% on average, and 28 meV per formula unit at most."], "doubts": ["Some of these results are doubtful; see the notes after them."], "energy_over_the_polar_phase_meV_per_formula_unit": {"monoclinic (P2₁/c)": {"r²SCAN+rVV10": -19.7, "r²SCAN": -30.6, "PBEsol": -32.3, "LDA": -21.8, "HSE06": -39.5, "methods_agree_on_the_sign": "yes"}, "antipolar orthorhombic (Pbca)": {"r²SCAN+rVV10": -15.4, "r²SCAN": -11.4, "PBEsol": -11.8, "LDA": -17.0, "HSE06": -9.2, "methods_agree_on_the_sign": "yes"}, "tetragonal (P4₂/nmc)": {"methods_agree_on_the_sign": "yes"}, "best-oriented polar": {"r²SCAN+rVV10": 0.0, "r²SCAN": 0.0, "PBEsol": 0.0, "LDA": 0.0, "HSE06": 0.0, "methods_agree_on_the_sign": "too close to tell"}}, "lowest_of_these": {"r²SCAN+rVV10": "tetragonal", "r²SCAN": "monoclinic", "PBEsol": "monoclinic", "LDA": "tetragonal", "HSE06": "monoclinic"}, "changes": {"from": "ZrO2 with Gd on 12.5% of the cation sites and compensating vacancies on 3.12% of the O sites, stress-free", "the monoclinic (P2₁/c) phase's energy over that of the polar phase in the film's named orientation, in meV per formula unit": {"r²SCAN+rVV10": 5.4, "r²SCAN": 7.2, "PBEsol": 6.2, "LDA": 5.2, "HSE06": 9.1, "methods_agree_on_the_sign": "yes", "note": "In the other case a lower cell wasn't counted."}, "the antipolar orthorhombic (Pbca) phase's energy over that of the polar phase in the film's named orientation, in meV per formula unit": {"r²SCAN+rVV10": 0.9, "r²SCAN": 1.1, "PBEsol": 1.0, "LDA": 2.4, "HSE06": 1.2, "methods_agree_on_the_sign": "too close to tell", "note": "In the other case a lower cell wasn't counted."}, "the tetragonal (P4₂/nmc) phase's energy over that of the polar phase in the film's named orientation, in meV per formula unit": {"methods_agree_on_the_sign": "yes", "note": "In the other case a lower cell wasn't counted."}, "the polar phase's gap, in eV": {"r²SCAN+rVV10": 0.0, "r²SCAN": -0.01, "PBEsol": 0.0, "LDA": 0.0, "HSE06": 0.0, "methods_agree_on_the_sign": "too close to tell", "note": "In the other case a lower cell wasn't counted."}, "the polar phase's last filled and first empty levels, in eV": {"HSE06": [0.0, 0.0]}}, "phases": {"polar orthorhombic (Pca2₁)": {"search": "PET-MAD relaxed 17 starts, of which 17 kept this phase, and r²SCAN+rVV10 refined 1.", "r²SCAN+rVV10": {"a_b_c_A": [5.293, 5.11, 5.168], "angles_deg": [89.4, 89.8, 90.0], "volume_per_cation_site_A3": 34.94, "by_element": {"Gd": {"coordination": 6.9, "bond_A": 2.331, "bader_charge_e": 2.21}, "Zr": {"coordination": 6.5, "bond_A": 2.137, "bader_charge_e": 2.68}, "O": {"coordination": 3.3, "bond_A": 2.15, "bader_charge_e": -1.35}}, "mean_anion_shifts_from_fluorite_A": {"tetragonal_along_a": 0.311, "polar_along_c": 0.24, "antipolar_along_c": 0.232}, "mean_stress_in_the_plane_GPa": 0.0, "rms_shift_from_the_pure_phase_A": 0.17}, "r²SCAN": {"a_b_c_A": [5.309, 5.122, 5.18], "angles_deg": [89.4, 89.9, 90.0]}, "PBEsol": {"a_b_c_A": [5.279, 5.099, 5.153], "angles_deg": [89.4, 89.9, 90.0]}, "LDA": {"a_b_c_A": [5.228, 5.064, 5.115], "angles_deg": [89.4, 89.8, 90.0]}, "gap_eV": {"r²SCAN+rVV10": 3.91, "r²SCAN": 3.97, "PBEsol": 3.49, "LDA": 3.49, "HSE06": 5.01}, "lowest_sites_found": [{"what": "anion vacancy", "bonded_sites": ["Zr", "Zr", "Zr"], "nearest_dopant_A": 3.5, "nearest_vacancy_A": 7.0}, {"what": "anion vacancy", "bonded_sites": ["Zr", "Zr", "Zr"], "nearest_dopant_A": 4.4, "nearest_vacancy_A": 7.0}]}, "monoclinic (P2₁/c)": {"search": "PET-MAD relaxed 21 starts, of which 21 kept this phase, and r²SCAN+rVV10 refined 4.", "r²SCAN+rVV10": {"a_b_c_A": [5.293, 5.11, 5.328], "angles_deg": [98.2, 90.2, 90.0], "volume_per_cation_site_A3": 35.66, "by_element": {"Gd": {"coordination": 6.7, "bond_A": 2.313, "bader_charge_e": 2.2}, "Zr": {"coordination": 6.5, "bond_A": 2.135, "bader_charge_e": 2.67}, "O": {"coordination": 3.3, "bond_A": 2.148, "bader_charge_e": -1.35}}, "mean_stress_in_the_plane_GPa": -0.8}, "r²SCAN": {"a_b_c_A": [5.309, 5.122, 5.353], "angles_deg": [98.3, 90.2, 90.0]}, "PBEsol": {"a_b_c_A": [5.279, 5.099, 5.327], "angles_deg": [98.5, 90.2, 90.0]}, "LDA": {"a_b_c_A": [5.228, 5.064, 5.281], "angles_deg": [98.5, 90.2, 90.0]}, "gap_eV": {"r²SCAN+rVV10": 4.02, "r²SCAN": 4.06, "PBEsol": 3.57, "LDA": 3.54, "HSE06": 5.12}, "last_filled_and_first_empty_levels'_shifts_from_the_polar_phase_eV": {"HSE06": [-0.09, 0.02]}, "lowest_sites_found": [{"what": "anion vacancy", "bonded_sites": ["Gd", "Zr", "Zr"], "nearest_dopant_A": 2.1, "nearest_vacancy_A": 5.5}, {"what": "anion vacancy", "bonded_sites": ["Zr", "Zr", "Zr"], "nearest_dopant_A": 3.6, "nearest_vacancy_A": 5.5}]}, "antipolar orthorhombic (Pbca)": {"search": "PET-MAD relaxed 19 starts, of which 19 kept this phase, and r²SCAN+rVV10 refined 2.", "r²SCAN+rVV10": {"a_b_c_A": [5.293, 5.11, 5.144], "angles_deg": [89.8, 90.4, 90.0], "volume_per_cation_site_A3": 34.78, "by_element": {"Gd": {"coordination": 6.8, "bond_A": 2.324, "bader_charge_e": 2.21}, "Zr": {"coordination": 6.6, "bond_A": 2.144, "bader_charge_e": 2.68}, "O": {"coordination": 3.4, "bond_A": 2.157, "bader_charge_e": -1.35}}, "mean_stress_in_the_plane_GPa": 1.1}, "r²SCAN": {"a_b_c_A": [5.309, 5.122, 5.156], "angles_deg": [89.8, 90.5, 90.0]}, "PBEsol": {"a_b_c_A": [5.279, 5.099, 5.13], "angles_deg": [89.8, 90.4, 90.0]}, "LDA": {"a_b_c_A": [5.228, 5.064, 5.089], "angles_deg": [89.8, 90.0, 90.0]}, "gap_eV": {"r²SCAN+rVV10": 4.09, "r²SCAN": 4.12, "PBEsol": 3.63, "LDA": 3.67, "HSE06": 5.19}, "last_filled_and_first_empty_levels'_shifts_from_the_polar_phase_eV": {"HSE06": [-0.06, 0.12]}, "lowest_sites_found": [{"what": "anion vacancy", "bonded_sites": ["Gd", "Zr", "Zr"], "nearest_dopant_A": 2.1, "nearest_vacancy_A": 5.3}, {"what": "anion vacancy", "bonded_sites": ["Zr", "Zr", "Zr"], "nearest_dopant_A": 3.6, "nearest_vacancy_A": 5.3}]}, "tetragonal (P4₂/nmc)": {"search": "PET-MAD relaxed 27 starts, of which 27 kept this phase, and r²SCAN+rVV10 refined 4.", "r²SCAN+rVV10": {"a_b_c_A": [5.293, 5.11, 5.132], "angles_deg": [90.1, 90.1, 90.0], "volume_per_cation_site_A3": 34.71, "by_element": {"Gd": {"coordination": 7.5, "bond_A": 2.364, "bader_charge_e": 2.22}, "Zr": {"coordination": 6.5, "bond_A": 2.147, "bader_charge_e": 2.69}, "O": {"coordination": 3.3, "bond_A": 2.166, "bader_charge_e": -1.36}}, "mean_stress_in_the_plane_GPa": 2.3, "rms_shift_from_the_pure_phase_A": 0.28, "share_of_Hf_and_Zr_with_eight_bonds_of_those_that_vacancies_allow": 0.48}, "r²SCAN": {"a_b_c_A": [5.309, 5.122, 5.153], "angles_deg": [90.0, 90.2, 90.0]}, "PBEsol": {"a_b_c_A": [5.279, 5.099, 5.118], "angles_deg": [90.1, 90.1, 90.0]}, "LDA": {"a_b_c_A": [5.228, 5.064, 5.067]}, "gap_eV": {"r²SCAN+rVV10": 4.36, "r²SCAN": 4.35, "PBEsol": 3.85, "LDA": 3.87, "HSE06": 5.48}, "last_filled_and_first_empty_levels'_shifts_from_the_polar_phase_eV": {"HSE06": [-0.04, 0.43]}, "lowest_sites_found": [{"what": "anion vacancy", "bonded_sites": ["Zr", "Zr", "Zr", "Zr"], "nearest_dopant_A": 4.2, "nearest_vacancy_A": 6.6}, {"what": "anion vacancy", "bonded_sites": ["Zr", "Zr", "Zr", "Zr"], "nearest_dopant_A": 4.4, "nearest_vacancy_A": 6.6}]}, "best-oriented polar": {"search": "PET-MAD relaxed 19 starts, of which 19 kept this phase, and r²SCAN+rVV10 refined 2.", "r²SCAN+rVV10": {"a_b_c_A": [5.293, 5.11, 5.168], "angles_deg": [89.4, 89.8, 90.0], "volume_per_cation_site_A3": 34.94, "by_element": {"Gd": {"coordination": 6.9, "bond_A": 2.331, "bader_charge_e": 2.21}, "Zr": {"coordination": 6.5, "bond_A": 2.137, "bader_charge_e": 2.68}, "O": {"coordination": 3.3, "bond_A": 2.15, "bader_charge_e": -1.35}}, "mean_stress_in_the_plane_GPa": 0.0}, "r²SCAN": {"a_b_c_A": [5.309, 5.122, 5.18], "angles_deg": [89.4, 89.9, 90.0]}, "PBEsol": {"a_b_c_A": [5.279, 5.099, 5.153], "angles_deg": [89.4, 89.9, 90.0]}, "LDA": {"a_b_c_A": [5.228, 5.064, 5.115], "angles_deg": [89.4, 89.8, 90.0]}, "gap_eV": {"r²SCAN+rVV10": 3.91, "r²SCAN": 3.97, "PBEsol": 3.49, "LDA": 3.49, "HSE06": 5.01}, "last_filled_and_first_empty_levels'_shifts_from_the_polar_phase_eV": {"HSE06": [0.0, 0.0]}}, "non-polar orthorhombic (Pbcn)": {"not_found": "It wasn't found without stress, so it wasn't tried as a film."}}, "r²SCAN+rVV10_structure_of_the_polar_phase": {"cell_A": [[10.587, 0.0, 0.0], [0.0, 10.22, 0.0], [0.028, 0.1, 10.335]], "fractional_positions": {"Gd": "0.0073 0.0041 0.0080; 0.2390 0.5084 0.2596; 0.5037 0.5106 0.5047; 0.4894 0.7472 0.7539", "Zr": "0.0189 0.0048 0.5000; 0.0039 0.2343 0.2563; 0.9874 0.2396 0.7524; 0.0144 0.5042 0.9987; 0.0096 0.5049 0.5061; 0.9838 0.7395 0.2514; 0.9826 0.7383 0.7512; 0.2395 0.0032 0.2504; 0.2338 0.0084 0.7506; 0.2664 0.2371 0.9970; 0.2698 0.2401 0.5014; 0.2337 0.5064 0.7540; 0.2618 0.7365 0.0001; 0.2445 0.7424 0.5189; 0.5145 0.0047 0.9970; 0.5299 0.0346 0.5044; 0.4826 0.2403 0.2394; 0.4849 0.2467 0.7519; 0.5176 0.5034 0.9965; 0.4865 0.7409 0.2310; 0.7350 0.0117 0.2477; 0.7368 0.0070 0.7429; 0.7563 0.2335 0.9827; 0.7741 0.2478 0.4923; 0.7250 0.5280 0.2604; 0.7369 0.5068 0.7458; 0.7664 0.7368 0.9920; 0.7639 0.7476 0.5014", "O": "0.1427 0.1430 0.1314; 0.1263 0.1425 0.3801; 0.1372 0.1394 0.6258; 0.1189 0.1459 0.8724; 0.0527 0.4030 0.1737; 0.1743 0.4042 0.4468; 0.0662 0.4056 0.6842; 0.1792 0.4042 0.9316; 0.1244 0.6497 0.1248; 0.1030 0.6435 0.3862; 0.1246 0.6363 0.6325; 0.1147 0.6383 0.8760; 0.0706 0.9086 0.1986; 0.1906 0.9096 0.4278; 0.0744 0.8970 0.6668; 0.1829 0.8967 0.9150; 0.3869 0.1008 0.1220; 0.3797 0.0915 0.3743; 0.3916 0.1196 0.6234; 0.3664 0.1022 0.8726; 0.3296 0.3367 0.1613; 0.4164 0.3409 0.4016; 0.3215 0.3461 0.6725; 0.4327 0.3381 0.9243; 0.3927 0.6037 0.1259; 0.3688 0.6666 0.3836; 0.3625 0.6112 0.6333; 0.3620 0.5991 0.8847; 0.3187 0.8399 0.1795; 0.3269 0.8646 0.6532; 0.4287 0.8390 0.9464; 0.6350 0.1376 0.1168; 0.6268 0.1536 0.3688; 0.6403 0.1550 0.6188; 0.6143 0.1377 0.8679; 0.5958 0.3968 0.1679; 0.6856 0.4077 0.4186; 0.5717 0.4087 0.6890; 0.6820 0.4004 0.9220; 0.6308 0.6466 0.1222; 0.6174 0.6542 0.3654; 0.6431 0.6434 0.6230; 0.6237 0.6310 0.8805; 0.5707 0.9104 0.1756; 0.6657 0.9075 0.4165; 0.5791 0.9214 0.6592; 0.6757 0.8990 0.9128; 0.8737 0.1513 0.1334; 0.8733 0.1039 0.3755; 0.8903 0.1080 0.6235; 0.8582 0.1082 0.8695; 0.9287 0.3487 0.4070; 0.8248 0.3466 0.6642; 0.9259 0.3395 0.9286; 0.8746 0.5999 0.1287; 0.8604 0.6136 0.3795; 0.8837 0.6099 0.6262; 0.8668 0.5983 0.8749; 0.8257 0.8562 0.1619; 0.9275 0.8464 0.4249; 0.8221 0.8459 0.6703; 0.9238 0.8305 0.9161"}}, "notes_on_the_results": {"doubts": ["Of two searches for the stress-free polar phase, before any neutral vacancy was added, the less distorted cell was kept, which lay 16% of the way to another phase or variant. The other, at 45%, was 22 meV per formula unit lower in r²SCAN+rVV10.", "The cell that is listed as tetragonal is so only on average. It has distorted with the cell's own period, and only 48% of the Hf and Zr that could have eight bonds keep them. An undistorted tetragonal phase would lie higher."]}, "run_times": ["one phase's search with PET-MAD, and its r²SCAN+rVV10 relaxations in our DFT code, 10 runs (94 atoms): 1,242 to 8,361 s each on 4 vCPUs (AMD EPYC).", "tighter r²SCAN+rVV10 relaxations of the phases in our DFT code, 6 runs (94 atoms): 67 to 154 s each on 8 vCPUs (AMD EPYC 9755, Intel Xeon).", "one phase's r²SCAN+rVV10 relaxations in our DFT code as a clamped film, with starts and steps from PET-MAD, 5 runs (94 atoms): 171 to 1,238 s each on 8 vCPUs (AMD EPYC 9755, Intel Xeon).", "r²SCAN+rVV10 single points in our DFT code, with a search for lower electronic states and Bader charges (94 atoms): 1,341 s on 8 vCPUs (AMD EPYC 9755).", "the phases, bands and saddle relaxed again in r²SCAN, in our DFT code, with steps from PET-MAD (94 atoms): 488 s on 8 vCPUs (AMD EPYC 9755).", "tighter r²SCAN relaxations of the phases in our DFT code (94 atoms): 293 s on 8 vCPUs (AMD EPYC 9755).", "r²SCAN single points in our DFT code, with a search for lower electronic states (94 atoms): 424 s on 8 vCPUs (AMD EPYC 9755).", "the phases, bands and saddle relaxed again in PBEsol, in our DFT code, with steps from PET-MAD (94 atoms): 313 s on 8 vCPUs (AMD EPYC 9755).", "tighter PBEsol relaxations of the phases in our DFT code (94 atoms): 198 s on 8 vCPUs (AMD EPYC 9755).", "PBEsol single points in our DFT code, with a search for lower electronic states (94 atoms): 243 s on 8 vCPUs (AMD EPYC 9755).", "the phases, bands and saddle relaxed again in LDA, in our DFT code, with steps from PET-MAD (94 atoms): 362 s on 8 vCPUs (AMD EPYC 9755).", "tighter LDA relaxations of the phases in our DFT code (94 atoms): 182 s on 8 vCPUs (AMD EPYC 9755).", "LDA single points in our DFT code, with a search for lower electronic states (94 atoms): 248 s on 8 vCPUs (AMD EPYC 9755).", "HSE06 single points in our DFT code, with a search for lower electronic states (94 atoms): 46 s on one H100."]}